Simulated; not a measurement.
{"series": "Scattering at the faces of Zr2Si (CuAl2 type), flat and bare", "what_changes": "the face", "about": "These values are gathered from the members' own records, and the series may have further members that aren't given here. A pair of members is compared in the methods that have both. The methods disagree on it if two put it in opposite orders, each by more than any stated margin, and it's otherwise too close to tell if one is within that margin. Signs are counted likewise. A percentage is null where the mean size is within the margin. Agreement between methods doesn't show that they're right.", "quantities": [{"quantity": "drift_lost", "methods_and_checks": ["Plane-wave PAW DFT in the DFT code gave the probabilities with which the face reflects each Bloch state at the Fermi level of a half-infinite crystal into each other one. Boltzmann's equation then gave what that costs a current along the face, with the crystal's own band velocities and one mean free path for all states. Nothing is fitted. Each face is flat, and was relaxed in r²SCAN in its smallest repeat. All methods share those structures. Faces and their endings were chosen by their geometry, and not by their energies. drift_lost is 0 for a face that keeps every electron's velocity along it, and 1 for a diffuse one, and it passes 1 where electrons are turned back. One minus it is the specularity that gives a thick film the same resistivity under Fuchs' boundary condition on this crystal's own Fermi surface. That isn't the one that the free-electron formula would fit, nor the share that keeps its wavevector. The added resistivity times the thickness is for one such face on a film that is much thicker than the mean free path, and doesn't depend on that path. Both are means over the current's directions in the face, unless one is named. A point defect's cross-section is the rise in drift_lost over the flat bare face's, times the area for each defect. The atoms are frozen. Left out are roughness on scales beyond the cell, any conduction by surface states or by a covering layer itself, collisions while an electron lingers at the face, and a thin film's own quantised bands. This method missed its lab check. The main method differed from 14 measured rises in resistivity of thin single-crystal films, of 6 elemental metals, by a factor of 1.8 on average (all too low), with a guessed roughness or cover and the other face diffuse. In the one magnet it was over fourfold too low. It differed from 12 measured effects of covering or roughening a face by a factor of 2.0 on average, and on differences between one metal's covers did hardly better than predicting none. Nearly all of those measurements are from one laboratory. No compound has a firm check. Earlier calculations of scattering at faces missed too. For adsorbates in eight small cells, a cutoff of 570 eV, a thicker slab and a denser self-consistent mesh each moved drift_lost by at most 1.5%, four times the summed k-points by at most 3% (but one bare face's by 7%), and a deeper and finer relaxation by at most 6%. Cells 1.5 times as wide moved it by at most 3% for four rough faces and by +13% for an oxidised one, and raised four lone adsorbates' cross-sections by 0 to 23%. A smearing of 0.2 eV can itself change a face's reflections. Quantum wave packets, in tight-binding models fitted to DFT, were run on wide unrelaxed films 4 to 10 nm thick, with a lifetime of 15 fs. Their rise over the bulk's resistivity was the following multiple of this model's for the same finite film: 1.07 to 1.4 for rough Cu(111) and Cu(100), 1.4 to 1.6 for rough Rh(111), 1.6 to 2.4 for rough Mo(100), 0.8 to 0.9 for flat Cu(111), 1.2 to 1.3 for flat Rh(111), and 1.6 to 1.9 for flat Mo(100). On flat Cu(100) they gave a rise of 2 to 4%, where this model gives under 0.5%."], "members": [{"member": "Zr2Si(110), ending in Zr that lies 0.87 Å above the next layer, of Si", "r²SCAN": 0.281, "PBEsol": 0.264, "LAK": 0.303}, {"member": "Zr2Si(101), ending in Zr that lies 0.38 Å above the next layer, of Si", "r²SCAN": 0.684, "PBEsol": 0.692, "LAK": 0.674}], "agreement": {"margin": 0.02, "all methods": {"on_each_member's_sign": {"agree": 2, "disagree": 0}, "on_each_pair's_order": {"agree": 1, "disagree": 0}}, "PBEsol against r²SCAN": {"on_each_member's_sign": {"agree": 2, "disagree": 0}, "on_each_pair's_order": {"agree": 1, "disagree": 0}, "mean_difference": -0.0045, "mean_absolute_difference_as_percent_of_the_mean_size": 2.6, "mean_absolute_difference_in_changes_between_members_as_percent_of_their_mean_size": 6.2}, "LAK against r²SCAN": {"on_each_member's_sign": {"agree": 2, "disagree": 0}, "on_each_pair's_order": {"agree": 1, "disagree": 0}, "mean_difference": 0.006, "mean_absolute_difference_as_percent_of_the_mean_size": 3.3, "mean_absolute_difference_in_changes_between_members_as_percent_of_their_mean_size": 7.9}}}, {"quantity": "one face's added resistivity times the film's thickness, in µΩ cm nm", "methods_and_checks": ["Plane-wave PAW DFT in the DFT code gave the probabilities with which the face reflects each Bloch state at the Fermi level of a half-infinite crystal into each other one. Boltzmann's equation then gave what that costs a current along the face, with the crystal's own band velocities and one mean free path for all states. Nothing is fitted. Each face is flat, and was relaxed in r²SCAN in its smallest repeat. All methods share those structures. Faces and their endings were chosen by their geometry, and not by their energies. drift_lost is 0 for a face that keeps every electron's velocity along it, and 1 for a diffuse one, and it passes 1 where electrons are turned back. One minus it is the specularity that gives a thick film the same resistivity under Fuchs' boundary condition on this crystal's own Fermi surface. That isn't the one that the free-electron formula would fit, nor the share that keeps its wavevector. The added resistivity times the thickness is for one such face on a film that is much thicker than the mean free path, and doesn't depend on that path. Both are means over the current's directions in the face, unless one is named. A point defect's cross-section is the rise in drift_lost over the flat bare face's, times the area for each defect. The atoms are frozen. Left out are roughness on scales beyond the cell, any conduction by surface states or by a covering layer itself, collisions while an electron lingers at the face, and a thin film's own quantised bands. This method missed its lab check. The main method differed from 14 measured rises in resistivity of thin single-crystal films, of 6 elemental metals, by a factor of 1.8 on average (all too low), with a guessed roughness or cover and the other face diffuse. In the one magnet it was over fourfold too low. It differed from 12 measured effects of covering or roughening a face by a factor of 2.0 on average, and on differences between one metal's covers did hardly better than predicting none. Nearly all of those measurements are from one laboratory. No compound has a firm check. Earlier calculations of scattering at faces missed too. For adsorbates in eight small cells, a cutoff of 570 eV, a thicker slab and a denser self-consistent mesh each moved drift_lost by at most 1.5%, four times the summed k-points by at most 3% (but one bare face's by 7%), and a deeper and finer relaxation by at most 6%. Cells 1.5 times as wide moved it by at most 3% for four rough faces and by +13% for an oxidised one, and raised four lone adsorbates' cross-sections by 0 to 23%. A smearing of 0.2 eV can itself change a face's reflections. Quantum wave packets, in tight-binding models fitted to DFT, were run on wide unrelaxed films 4 to 10 nm thick, with a lifetime of 15 fs. Their rise over the bulk's resistivity was the following multiple of this model's for the same finite film: 1.07 to 1.4 for rough Cu(111) and Cu(100), 1.4 to 1.6 for rough Rh(111), 1.6 to 2.4 for rough Mo(100), 0.8 to 0.9 for flat Cu(111), 1.2 to 1.3 for flat Rh(111), and 1.6 to 1.9 for flat Mo(100). On flat Cu(100) they gave a rise of 2 to 4%, where this model gives under 0.5%."], "members": [{"member": "Zr2Si(110), ending in Zr that lies 0.87 Å above the next layer, of Si", "r²SCAN": 9.03, "PBEsol": 8.02, "LAK": 10.24}, {"member": "Zr2Si(101), ending in Zr that lies 0.38 Å above the next layer, of Si", "r²SCAN": 37.34, "PBEsol": 35.26, "LAK": 38.65}], "agreement": {"margin": 0.3, "all methods": {"on_each_member's_sign": {"agree": 2, "disagree": 0}, "on_each_pair's_order": {"agree": 1, "disagree": 0}}, "PBEsol against r²SCAN": {"on_each_member's_sign": {"agree": 2, "disagree": 0}, "on_each_pair's_order": {"agree": 1, "disagree": 0}, "mean_difference": -1.55, "mean_absolute_difference_as_percent_of_the_mean_size": 6.7, "mean_absolute_difference_in_changes_between_members_as_percent_of_their_mean_size": 3.8}, "LAK against r²SCAN": {"on_each_member's_sign": {"agree": 2, "disagree": 0}, "on_each_pair's_order": {"agree": 1, "disagree": 0}, "mean_difference": 1.26, "mean_absolute_difference_as_percent_of_the_mean_size": 5.4, "mean_absolute_difference_in_changes_between_members_as_percent_of_their_mean_size": 0.4}}}]}